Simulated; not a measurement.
{"formula": "La2PdCu4Ge3", "space_group": "P-4m2", "property": "band gap", "method": {"name": "HSE06, without phonons or spin–orbit coupling", "program": "dft", "known_error": "In our tests HSE06 closed several narrow gaps, of up to 0.3 eV, and an optical one of 0.75 eV. A zero can also be false where the real crystal has a lower symmetry."}, "structure": {"cell": {"a": 4.259, "c": 9.95}, "sites": [["La", "2g", 0, 0.5, 0.252], ["Pd", "1a", 0, 0, 0], ["Cu", "1c", 0.5, 0.5, 0.5], ["Cu", "1d", 0, 0, 0.5], ["Cu", "2g", 0, 0.5, 0.8687], ["Ge", "1b", 0.5, 0.5, 0], ["Ge", "2g", 0, 0.5, 0.6276]], "relaxed_in": "r²SCAN", "starting_structure": "a calculated one from the Alexandria database"}, "values": {"band_gap_eV": 0.0}, "ground_state": {"method": "r²SCAN", "program": "dft", "energy_above_hull_meV_per_atom": 47, "band_gap_eV": 0.0, "magnetic_order": "none"}, "run_times": {"this_property": ["HSE06 single point with band energies (10 atoms, 147 k-points, bands at 6 k-points): 38 s on 16 vCPUs (AMD EPYC)."]}}